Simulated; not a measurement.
{"formula": "KWO2F3", "space_group": "Imma", "property": "elastic stiffness", "method": {"name": "r²SCAN, from the stresses under small strains with the atoms relaxed, at 0 K", "program": "dft", "known_error": "In our tests of r²SCAN on semiconductors and insulators without moments, the bulk modulus was typically 6% from the measured one (167 crystals), and the shear modulus 4%, mostly too high (57)."}, "notes": ["The values leave out spin–orbit coupling.", "The remaining notes are on the crystal's structure and ground state.", "In a wide-gap oxide of Ti, V, Nb, Ta, Mo or W, the gap in r²SCAN is typically 0 to 15% below the measured edge of absorption, by our tests.", "With spin–orbit coupling a gap in r²SCAN is usually too narrow, so it needn't be nearer the real one than the gap without."], "caution": "Some of these results are doubtful; see the notes after them.", "structure": {"cell": {"a": 5.522, "b": 6.3, "c": 13.047}, "sites": [["K", "4e", 0, 0.25, 0.6316], ["W", "4e", 0, 0.25, 0.1244], ["O", "8i", 0.2412, 0.25, 0.0416], ["F", "4c", 0.25, 0.25, 0.25], ["F", "8h", 0, 0.0426, 0.838]], "relaxed_in": "r²SCAN", "starting_structure": "a calculated one, made by putting other elements into a structure from the Materials Project or the Crystallography Open Database and relaxing it with the learned potential PET-OMat"}, "values": {"bulk_modulus_GPa": null, "shear_modulus_GPa": null, "young_modulus_GPa": null, "poisson_ratio": null, "elastically_stable": null, "elastic_constants_GPa": null, "density_g_per_cm3": 4.56}, "ground_state": {"method": "r²SCAN", "program": "dft", "energy_above_hull_meV_per_atom": 18, "magnetic_order": "none"}, "notes_on_the_results": {"notes": ["A strain of about 1% moves atoms by up to 0.42 Å, too far for the stresses to be taken as linear in it, so there are no reliable elastic constants. The crystal is very soft along that motion, or unstable. Atoms of the site K move furthest, one of them roughly along b, under the strain ε₁ = +1%, ε₄ = +1.5% (x along a and y in the plane of a and b).", "A linear fit to the stresses all the same gives, in GPa, C₁₁ = 60.9, C₁₂ = 7.5, C₁₃ = 20.5, C₂₂ = 53.1, C₂₃ = 9.7, C₃₃ = 42.9, C₄₄ = −23.6, C₅₅ = 16.4, C₆₆ = −3.8 (atoms relaxed under strains of about 1%, x along a and y in the plane of a and b). By those the crystal would be mechanically unstable, but such a fit can't show that it is. These numbers may be far off, and don't count as results."]}, "run_times": {"this_property": ["r²SCAN relaxation in a fixed cell for the elastic constants, 6 runs (14 atoms, 96 k-points): from 13 s (5 steps) to 28 s (10 steps) on 16 vCPUs (Intel Xeon), summing to 1.9 min."]}}